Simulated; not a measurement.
{"material": "amorphous SiO₂/largely crystalline HfO₂ with an oxide layer of 75% Ge and 25% Ti", "family": "dipole layers between amorphous silica and largely crystalline hafnia", "design": {"dopant": "Ge", "codopant": "Ti", "share": 25}, "added_cations_1e14_per_cm2": {"Ge": 5.44, "Ti": 1.81}, "method": "Learned potentials made this structure. NEP89 quenched the two films, and PET-MAD relaxed them, and then, with every mass set to 25 u, melted the middle of the stack at 5000 K, held it at 3200 K for 4.5 ps, cooled it to 1400 K in 9 ps and then to 100 K, and relaxed it. r²SCAN at 500 eV (PAW, Γ point, dipole correction) then relaxed it for up to 12 steps, towards 0.12 eV/Å. Atoms tagged 0 stayed where the potentials put them, and those tagged 2 moved as one body. The undoped stacks' and crystalline oxides' values were calculated beforehand in the DFT code, with the same PAW files. A threshold shift is the vacuum step of a blank, which is the same stack with a layer of HfO₂, less this stack's.", "check_against_measurements": "This method missed its check: for six elements, differences between mean shifts were 0.32 V off, where 0.25 was allowed and predicting no change gives 0.44. That supports a large change's direction, and not its size. The other quantities are unchecked. No measured shift was compared for Ge. Measured with Ti alone, in other stacks: about +0.25 V for 1 nm of its oxide (Maeng et al., Applied Physics Letters 96, 082905, 2010).", "limits": "There is no silicon channel, gate metal or fixed charge, and the layer was put at the interface by hand. The potentials have no explicit long-range electrostatics. PET-MAD's energies favour large dipoles more than r²SCAN's do, so it probably exaggerates differences between layers. The slab's free faces can set its gap. The melt's height is fixed by an assumed volume for each oxide, which the added thickness mostly repeats.", "note": "This is one small glass. Its step scatters from glass to glass by 0.6 to 1.2 V, depending on the layer, so only the mean of many is a prediction. A state's shares are as the DFT code divides it among the atoms, and another division would give other shares.", "zero_of_the_shifts": "The blank only adds HfO₂ to HfO₂, which should shift nothing, yet its vacuum step lies 0.26 ± 0.05 V from that of the stack with no layer, for an unknown cause. So the zero of these shifts is unsure by about that much, and those from the blank were mostly more negative than the measured ones. This layer's mean shift is negative from the blank and positive from the stack with no layer, so the calculation doesn't show which way it moves a threshold.", "threshold_shift_of_all_cells_V": {"mean": -0.03, "standard_error": 0.064, "cells": 124, "mean_from_the_stack_with_no_layer": 0.237}, "r2SCAN": {"vacuum_step_hafnia_less_silica_eV": -2.039, "slab_gap_eV": 2.955, "highest_filled_state_shares": {"Si": 0.0, "O": 0.96, "Hf": 0.03, "Ge": 0.01, "Ti": 0.0}, "lowest_empty_state_shares": {"Si": 0.0, "O": 0.19, "Hf": 0.02, "Ge": 0.0, "Ti": 0.78}, "threshold_shift_V": 0.018, "largest_force_left_eV_per_angstrom": 0.092, "dopants": {"Ge": {"effective_coordination_number": 4.12, "oxygen_bond_angstrom": 1.771, "share_of_its_oxygens_on_Si": 0.3, "share_of_its_oxygens_on_Hf": 0.61}, "Ti": {"effective_coordination_number": 4.04, "oxygen_bond_angstrom": 1.86, "share_of_its_oxygens_on_Si": 0.44, "share_of_its_oxygens_on_Hf": 0.78}}, "Si_O_Si_bridges": 40, "oxygens_on_one_Si": 16, "O_O_bonds": 0}, "structure_from_the_learned_potentials": {"cell_angstrom": [10.5, 10.5, 29.0], "elements": "Si O Si O Si O Si Si O O O Si O Si O O O Si O O O O Si O Si O O O O Si O O O O O O Si Si Si Si Si O O O O O Si O O O O O O O O O Si O O O Si Si O O O Si O Si O O Si Si O O Hf Hf O O Hf O Hf O O O O Hf Hf O Hf O Hf O O Hf O O O O O Hf O Hf O O O O Hf O O O O Hf O O Hf O O Hf Hf O O Hf O Hf Hf O Hf O O O Hf O O O Hf O O O O O O Hf Hf O O Ge O Ge O O O O O Ge Ti Ge Ge O O Ti O O O O Ge O O O", "tags": "010100001111110111111101100110010010111010000111100000100001010011010010121221122121122112221112211121211111221211112211122212121221221222121222111111111111111111111111", "positions_angstrom": [[3.743, 9.258, 7.223], [3.59, 2.598, 10.998], [0.996, 9.025, 6.381], [3.866, 4.851, 9.942], [5.669, 6.847, 7.389], [3.729, 0.395, 7.436], [1.188, 6.043, 6.062], [9.689, 3.949, 5.83], [0.88, 6.823, 14.257], [3.395, 9.438, 12.137], [0.152, 5.198, 16.376], [8.727, 1.181, 9.296], [2.006, 6.797, 9.759], [3.19, 6.142, 10.674], [6.398, 7.084, 8.814], [8.861, 6.556, 14.753], [2.532, 5.746, 12.121], [7.643, 2.722, 16.503], [0.162, 4.607, 9.901], [8.512, 0.117, 10.496], [6.468, 4.358, 12.866], [0.904, 3.136, 11.804], [3.985, 4.706, 6.183], [8.192, 8.852, 12.609], [2.265, 2.202, 11.879], [5.349, 4.508, 5.258], [6.988, 3.467, 7.091], [9.308, 2.408, 10.122], [3.582, 6.891, 14.581], [10.188, 5.199, 8.496], [9.614, 4.097, 7.458], [0.919, 9.516, 13.138], [8.946, 6.193, 8.781], [3.477, 3.138, 6.422], [4.414, 7.173, 10.932], [4.702, 2.614, 8.503], [7.195, 4.381, 11.452], [10.292, 6.504, 15.47], [4.59, 3.385, 9.969], [4.295, 1.884, 7.119], [10.074, 3.522, 10.958], [2.595, 9.152, 6.074], [4.532, 5.652, 7.434], [8.241, 4.316, 5.125], [0.747, 9.041, 7.992], [6.167, 3.53, 10.48], [6.273, 4.312, 14.44], [8.321, 8.184, 10.131], [8.77, 4.047, 11.797], [8.18, 1.117, 6.087], [0.695, 7.567, 5.715], [9.844, 1.242, 8.096], [0.072, 10.287, 5.893], [0.232, 5.026, 5.244], [1.222, 9.015, 10.546], [2.716, 5.594, 5.658], [6.854, 4.629, 5.94], [5.634, 1.477, 6.307], [7.288, 1.22, 8.498], [10.433, 0.026, 15.768], [9.772, 1.103, 6.445], [7.765, 9.323, 11.116], [5.046, 8.304, 6.886], [3.22, 8.6, 8.616], [7.291, 5.894, 10.897], [7.74, 6.796, 9.639], [6.85, 6.189, 6.45], [1.725, 8.326, 9.19], [0.929, 5.877, 7.673], [10.278, 2.436, 5.646], [1.836, 9.787, 11.823], [7.044, 1.832, 7.002], [9.344, 1.335, 20.211], [2.996, 3.118, 21.862], [5.393, 1.15, 18.194], [1.747, 6.61, 23.448], [5.85, 4.865, 23.872], [2.556, 9.34, 15.391], [2.783, 10.119, 19.816], [0.601, 4.861, 23.875], [1.748, 3.113, 23.448], [1.634, 2.267, 16.483], [8.246, 3.112, 21.863], [6.911, 8.277, 19.793], [1.691, 1.593, 19.324], [9.659, 8.36, 22.344], [6.998, 3.113, 23.449], [6.129, 9.481, 11.02], [0.374, 1.432, 17.609], [0.603, 8.361, 23.869], [4.41, 8.365, 22.344], [5.525, 10.114, 22.059], [1.531, 8.548, 20.059], [2.993, 3.076, 19.725], [9.008, 1.832, 16.584], [0.603, 1.363, 23.871], [8.244, 6.616, 21.862], [4.02, 8.522, 20.31], [7.55, 3.62, 15.186], [5.574, 4.903, 18.547], [3.044, 4.866, 23.821], [8.235, 6.487, 19.771], [0.273, 6.609, 22.059], [9.42, 10.078, 18.101], [7.146, 6.478, 17.989], [1.631, 10.085, 17.85], [8.103, 10.087, 19.744], [9.41, 8.375, 20.116], [0.275, 3.113, 22.058], [2.994, 10.112, 21.861], [9.934, 6.424, 18.538], [9.66, 4.861, 22.345], [1.79, 4.67, 19.033], [6.978, 4.792, 20.016], [3.133, 2.761, 15.126], [6.231, 5.929, 14.836], [8.295, 1.366, 23.82], [1.746, 10.111, 23.446], [7.44, 7.851, 14.121], [6.94, 1.355, 19.459], [6.871, 9.758, 17.879], [9.66, 1.363, 22.345], [5.852, 1.363, 23.874], [6.996, 6.614, 23.447], [8.357, 3.129, 19.73], [3.045, 8.363, 23.819], [3.035, 6.84, 19.685], [3.044, 1.365, 23.814], [1.991, 7.17, 18.042], [8.292, 4.864, 23.817], [4.41, 4.864, 22.345], [9.445, 4.801, 20.297], [8.295, 8.364, 23.821], [8.244, 10.114, 21.863], [0.369, 8.278, 18.431], [5.524, 3.113, 22.06], [2.995, 6.613, 21.862], [5.853, 8.366, 23.871], [6.69, 1.372, 16.538], [0.271, 10.112, 22.059], [4.566, 3.014, 18.38], [4.412, 1.363, 22.343], [6.998, 10.113, 23.45], [5.524, 6.615, 22.057], [4.97, 3.464, 14.786], [6.127, 7.987, 18.143], [5.439, 8.034, 16.431], [4.795, 6.529, 15.756], [2.234, 4.419, 14.638], [2.714, 1.972, 13.415], [4.158, 1.259, 20.165], [5.641, 8.129, 13.359], [7.288, 3.566, 17.842], [2.341, 5.917, 13.839], [0.786, 9.221, 14.936], [3.093, 10.222, 16.754], [4.878, 8.564, 11.871], [10.032, 3.294, 18.344], [0.002, 7.945, 16.279], [8.237, 10.48, 16.594], [4.012, 1.142, 16.349], [4.554, 5.183, 16.798], [4.819, 6.854, 18.735], [1.741, 0.803, 11.303], [0.296, 4.898, 18.126], [4.157, 9.935, 18.184], [7.88, 9.343, 15.341], [4.109, 4.894, 20.146]]}, "structure_after_r2SCAN": {"cell_angstrom": [10.5, 10.5, 29.0], "elements": "Si O Si O Si O Si Si O O O Si O Si O O O Si O O O O Si O Si O O O O Si O O O O O O Si Si Si Si Si O O O O O Si O O O O O O O O O Si O O O Si Si O O O Si O Si O O Si Si O O Hf Hf O O Hf O Hf O O O O Hf Hf O Hf O Hf O O Hf O O O O O Hf O Hf O O O O Hf O O O O Hf O O Hf O O Hf Hf O O Hf O Hf Hf O Hf O O O Hf O O O Hf O O O O O O Hf Hf O O Ge O Ge O O O O O Ge Ti Ge Ge O O Ti O O O O Ge O O O", "tags": "010100001111110111111101100110010010111010000111100000100001010011010010121221122121122112221112211121211111221211112211122212121221221222121222111111111111111111111111", "positions_angstrom": [[3.743, 9.258, 7.223], [3.559, 2.736, 10.978], [0.996, 9.025, 6.381], [3.9, 4.961, 9.935], [5.669, 6.847, 7.389], [3.729, 0.395, 7.436], [1.188, 6.043, 6.062], [9.689, 3.949, 5.83], [0.73, 7.018, 14.099], [3.363, 9.662, 12.038], [0.143, 5.634, 16.344], [8.728, 1.217, 9.292], [1.983, 6.86, 9.798], [3.197, 6.227, 10.689], [6.398, 7.084, 8.814], [8.737, 6.992, 14.884], [2.529, 5.796, 12.122], [7.623, 3.174, 16.453], [0.164, 4.635, 9.906], [8.522, 0.167, 10.5], [6.365, 4.4, 12.788], [0.845, 3.247, 11.855], [3.985, 4.706, 6.183], [8.106, 8.961, 12.594], [2.231, 2.356, 11.85], [5.349, 4.508, 5.258], [6.988, 3.467, 7.091], [9.299, 2.464, 10.101], [3.417, 7.223, 14.523], [10.188, 5.199, 8.496], [9.614, 4.097, 7.458], [0.894, 9.796, 13.081], [8.946, 6.193, 8.781], [3.477, 3.138, 6.422], [4.387, 7.28, 11.024], [4.702, 2.614, 8.503], [7.158, 4.445, 11.41], [10.242, 6.907, 15.41], [4.583, 3.466, 9.931], [4.295, 1.884, 7.119], [10.033, 3.58, 10.964], [2.595, 9.152, 6.074], [4.532, 5.652, 7.434], [8.241, 4.316, 5.125], [0.747, 9.041, 7.992], [6.164, 3.592, 10.412], [6.206, 4.602, 14.348], [8.318, 8.23, 10.118], [8.716, 4.086, 11.785], [8.18, 1.117, 6.087], [0.695, 7.567, 5.715], [9.844, 1.242, 8.096], [0.072, 10.287, 5.893], [0.232, 5.026, 5.244], [1.21, 9.122, 10.522], [2.716, 5.594, 5.658], [6.854, 4.629, 5.94], [5.634, 1.477, 6.307], [7.288, 1.22, 8.498], [10.535, 0.537, 15.709], [9.772, 1.103, 6.445], [7.734, 9.382, 11.072], [5.046, 8.304, 6.886], [3.22, 8.6, 8.616], [7.285, 5.962, 10.9], [7.75, 6.832, 9.629], [6.85, 6.189, 6.45], [1.72, 8.373, 9.199], [0.929, 5.877, 7.673], [10.278, 2.436, 5.646], [1.803, 9.98, 11.745], [7.044, 1.832, 7.002], [9.316, 1.799, 20.135], [2.96, 3.596, 21.788], [5.34, 1.607, 18.128], [1.711, 7.088, 23.375], [5.814, 5.343, 23.799], [2.57, 9.722, 15.343], [2.761, 10.573, 19.753], [0.565, 5.339, 23.801], [1.712, 3.591, 23.375], [1.664, 2.714, 16.518], [8.21, 3.59, 21.789], [6.896, 8.736, 19.678], [1.674, 2.038, 19.298], [9.623, 8.838, 22.271], [6.962, 3.591, 23.375], [6.106, 9.546, 10.926], [0.355, 1.877, 17.564], [0.567, 8.839, 23.795], [4.374, 8.843, 22.27], [5.489, 10.592, 21.985], [1.507, 9.005, 19.991], [2.96, 3.544, 19.642], [8.983, 2.278, 16.546], [0.567, 1.841, 23.798], [8.208, 7.094, 21.788], [4.007, 8.986, 20.25], [7.527, 4.054, 15.132], [5.555, 5.368, 18.459], [3.008, 5.344, 23.747], [8.204, 6.953, 19.696], [0.237, 7.087, 21.985], [9.393, 10.52, 18.013], [7.146, 6.915, 17.905], [1.622, 10.53, 17.802], [8.077, 10.53, 19.668], [9.39, 8.853, 20.053], [0.239, 3.591, 21.985], [2.958, 10.59, 21.787], [9.915, 6.895, 18.48], [9.624, 5.339, 22.272], [1.763, 5.128, 18.977], [6.949, 5.276, 19.948], [3.098, 3.054, 15.059], [6.12, 6.243, 14.574], [8.259, 1.844, 23.746], [1.71, 10.589, 23.372], [7.306, 8.244, 14.21], [6.922, 1.78, 19.361], [6.831, 10.18, 17.749], [9.624, 1.841, 22.271], [5.816, 1.841, 23.8], [6.96, 7.092, 23.374], [8.334, 3.588, 19.657], [3.009, 8.841, 23.745], [3.034, 7.31, 19.604], [3.008, 1.843, 23.74], [1.976, 7.63, 17.98], [8.256, 5.342, 23.743], [4.374, 5.342, 22.272], [9.426, 5.267, 20.218], [8.259, 8.842, 23.747], [8.208, 10.592, 21.79], [0.356, 8.737, 18.362], [5.488, 3.591, 21.986], [2.959, 7.091, 21.788], [5.817, 8.844, 23.798], [6.652, 1.841, 16.483], [0.235, 10.59, 21.985], [4.542, 3.476, 18.309], [4.376, 1.841, 22.269], [6.962, 10.591, 23.376], [5.488, 7.093, 21.984], [4.924, 3.787, 14.818], [6.124, 8.422, 18.0], [5.594, 8.364, 16.197], [4.76, 6.909, 15.562], [2.179, 4.698, 14.655], [2.686, 2.159, 13.392], [4.14, 1.718, 20.085], [5.519, 8.54, 13.414], [7.27, 4.018, 17.792], [2.231, 6.158, 13.791], [0.778, 9.683, 14.893], [3.079, 10.6, 16.709], [4.828, 8.75, 11.847], [10.006, 3.747, 18.299], [0.051, 8.372, 16.166], [8.176, 10.941, 16.528], [3.994, 1.527, 16.322], [4.593, 5.639, 16.706], [4.79, 7.35, 18.597], [1.701, 0.985, 11.207], [0.261, 5.351, 18.083], [4.157, 10.33, 18.126], [7.926, 9.871, 15.209], [4.088, 5.377, 20.06]]}, "run_times": ["melt and quench of 2 cells with the learned potential PET-MAD, 64 runs (168 atoms): 2,478 to 6,967 s each on 4 vCPUs (AMD EPYC, Intel Xeon).", "r²SCAN relaxation, 127 runs (168 atoms): 91 to 1,007 s each on 16 vCPUs (AMD EPYC, Intel Xeon).", "HSE06 single point, 4 runs (168 atoms): 656 to 1,028 s each on 16 vCPUs (AMD EPYC, Intel Xeon)."]}